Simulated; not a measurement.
{"formula": "B8O", "space_group": "Pm", "property": "phonon spectrum", "method": {"name": "harmonic phonons by finite displacements in r²SCAN", "program": "The DFT code for the forces and phonopy 4.13 for the interpolation, with our own scripts for the force constants and sums", "known_error": "In our tests of r²SCAN on insulators without moments, the highest optical frequency at Γ, without any longitudinal shift, was typically 1.3% from the measured one (91 crystals) and the entropy at 298 K 1.2% (62), with nine in ten within about 6 and 4%, but one soft polar mode was 30% too low."}, "notes": ["The force constants are from frozen waves at 8 distinct wavevectors, on a superlattice that is at least 10 Å across.", "The LO–TO splitting is from Born charges and ε∞ found by perturbation theory with r²SCAN.", "The optical frequencies at Γ are without the shift of the longitudinal modes.", "The sums over the modes are given whether or not the crystal survives to each temperature, and leave out anharmonicity and thermal expansion.", "An instability between the calculated wavevectors could be missed, as could a weak one to a uniform strain.", "The Debye temperature is that of a Debye spectrum with the same mean frequency, and can lie far from the usual one, which rests on the sound waves.", "The dispersion's lines are in the reciprocal axes of the conventional cell, and run from Γ up to the wave that doubles the primitive cell. A point with * is interpolated, which is least sure for the lowest branches, and can make a real mode imaginary. At ζ = 0 the longitudinal modes have their shift for that direction.", "Wavevectors q are in the reciprocal axes of the conventional cell.", "The remaining notes are on the crystal's structure and ground state.", "The gap in r²SCAN is typically 20 to 30% too narrow, by our tests."], "structure": {"cell": {"a": 5.121, "b": 5.3, "c": 7.338, "beta": 92.4}, "sites": [["B", "1a", 0, 0, 0], ["B", "1a", 0.2106, 0, 0.2024], ["B", "1a", 0.4521, 0, 0.7972], ["B", "1a", 0.6708, 0, 0.9961], ["B", "1b", 0.156, 0.5, 0.5068], ["B", "1b", 0.4852, 0.5, 0.5048], ["B", "1b", 0.6804, 0.5, 0.72], ["B", "1b", 0.9502, 0.5, 0.3018], ["B", "2c", 0.1636, 0.169, 0.8324], ["B", "2c", 0.1951, 0.2651, 0.0609], ["B", "2c", 0.4758, 0.2799, 0.9285], ["B", "2c", 0.5044, 0.1698, 0.1641], ["B", "2c", 0.6579, 0.3337, 0.3352], ["B", "2c", 0.681, 0.2391, 0.5662], ["B", "2c", 0.9648, 0.2373, 0.443], ["B", "2c", 0.986, 0.3345, 0.6756], ["O", "1a", 0.0869, 0, 0.3827], ["O", "1a", 0.5645, 0, 0.6191], ["O", "1b", 0.0735, 0.5, 0.1232]], "relaxed_in": "r²SCAN", "starting_structure": "a calculated one from the Materials Project"}, "values": {"has_imaginary_modes": false, "highest_frequency_cm-1": 1176, "optical_frequencies_at_gamma_cm-1": [276, 306, 336, 369, 400, 424, 426, 455, 498, 500, 505, 517, 531, 538, 540, 550, 556, 558, 563, 579, 589, 602, 607, 615, 620, 629, 645, 647, 665, 679, 703, 708, 723, 728, 730, 735, 753, 757, 762, 762, 775, 779, 785, 798, 803, 807, 812, 813, 820, 832, 842, 850, 851, 868, 874, 876, 889, 898, 900, 915, 917, 925, 926, 1038, 1056, 1071, 1087, 1089, 1112, 1120, 1130, 1132, 1138, 1141, 1142, 1146, 1155, 1167], "highest_longitudinal_frequency_at_gamma_cm-1": 1168, "frequencies_at_zone_boundary_cm-1": {"q = (0, 0, 1/2)": [177, 183, 210, 218, 262, 311, 375, 388, 397, 416, 447, 459, 475, 492, 512, 520, 527, 554, 555, 559, 574, 592, 600, 605, 606, 613, 620, 630, 638, 642, 647, 649, 652, 672, 707, 724, 730, 735, 747, 748, 757, 768, 773, 783, 783, 790, 799, 801, 813, 819, 823, 827, 832, 843, 846, 856, 861, 868, 873, 877, 885, 891, 915, 915, 929, 936, 1044, 1058, 1075, 1089, 1109, 1110, 1121, 1129, 1134, 1136, 1139, 1142, 1147, 1154, 1170], "q = (0, 1/2, 1/2)": [205, 259, 275, 283, 286, 299, 366, 401, 411, 422, 464, 472, 499, 501, 519, 527, 534, 543, 557, 560, 579, 582, 597, 598, 599, 603, 611, 615, 626, 629, 636, 662, 668, 692, 702, 718, 719, 721, 735, 749, 757, 763, 766, 768, 778, 785, 796, 799, 806, 806, 808, 817, 827, 829, 836, 852, 860, 870, 891, 891, 893, 897, 905, 907, 943, 944, 1026, 1048, 1093, 1097, 1111, 1122, 1125, 1129, 1135, 1135, 1141, 1148, 1150, 1157, 1174], "q = (1/2, 0, 0)": [223, 231, 266, 267, 317, 340, 372, 380, 393, 394, 396, 422, 443, 466, 512, 514, 544, 550, 558, 579, 586, 600, 600, 602, 616, 624, 633, 639, 639, 641, 648, 649, 660, 675, 700, 712, 732, 735, 738, 746, 751, 762, 766, 771, 775, 783, 789, 791, 792, 814, 817, 829, 839, 839, 850, 854, 856, 867, 886, 894, 895, 899, 910, 921, 926, 947, 1041, 1060, 1074, 1094, 1107, 1114, 1120, 1123, 1131, 1137, 1138, 1141, 1151, 1162, 1167], "q = (0, 1/2, 0)": [229, 245, 247, 283, 296, 340, 344, 345, 411, 432, 450, 474, 499, 503, 524, 526, 545, 547, 556, 564, 582, 590, 594, 601, 612, 614, 619, 624, 631, 634, 642, 658, 659, 670, 695, 705, 711, 728, 737, 747, 755, 766, 767, 768, 773, 779, 790, 798, 807, 808, 816, 820, 836, 840, 844, 853, 859, 872, 876, 879, 886, 892, 908, 919, 940, 946, 1025, 1046, 1080, 1095, 1120, 1125, 1128, 1130, 1134, 1138, 1145, 1146, 1149, 1154, 1176], "q = (1/2, 0, 1/2)": [247, 280, 280, 282, 286, 321, 322, 326, 362, 405, 416, 440, 488, 497, 501, 515, 552, 557, 558, 569, 576, 584, 588, 602, 605, 611, 634, 644, 645, 650, 659, 663, 670, 677, 683, 711, 725, 726, 736, 738, 749, 751, 755, 766, 779, 785, 796, 804, 804, 819, 825, 828, 830, 846, 849, 858, 860, 876, 877, 888, 892, 898, 913, 914, 934, 943, 1047, 1066, 1074, 1089, 1099, 1112, 1114, 1127, 1128, 1138, 1142, 1143, 1155, 1159, 1172], "q = (1/2, 1/2, 0)": [251, 271, 285, 312, 336, 366, 369, 374, 420, 428, 431, 439, 466, 470, 522, 530, 540, 548, 557, 564, 572, 591, 596, 604, 611, 620, 626, 633, 636, 639, 650, 660, 665, 672, 678, 695, 722, 725, 734, 743, 749, 757, 760, 764, 764, 778, 779, 787, 792, 807, 823, 825, 832, 833, 848, 860, 864, 865, 883, 892, 895, 898, 906, 928, 941, 942, 1021, 1038, 1091, 1098, 1110, 1122, 1126, 1128, 1129, 1143, 1145, 1146, 1150, 1163, 1164], "q = (1/2, 1/2, 1/2)": [253, 278, 299, 310, 319, 340, 376, 383, 391, 421, 432, 436, 439, 471, 527, 532, 532, 556, 565, 579, 583, 587, 597, 612, 622, 624, 630, 637, 638, 647, 662, 668, 675, 682, 698, 700, 707, 715, 723, 724, 744, 750, 751, 760, 765, 770, 779, 781, 790, 798, 807, 824, 836, 837, 857, 859, 865, 875, 878, 892, 894, 905, 906, 933, 939, 941, 1025, 1037, 1084, 1104, 1111, 1123, 1126, 1129, 1131, 1143, 1147, 1148, 1151, 1162, 1163]}, "dispersion_cm-1": {"(ζ, 0, 0)": {"ζ = 0": [0, 0, 0, 276, 306, 336, 369, 401, 425, 426, 455, 498, 500, 506, 517, 531, 538, 540, 550, 556, 558, 563, 579, 589, 603, 607, 615, 621, 629, 645, 647, 665, 679, 703, 708, 723, 728, 730, 735, 753, 757, 762, 762, 775, 779, 785, 798, 803, 808, 812, 813, 821, 832, 842, 850, 851, 868, 874, 876, 889, 898, 900, 915, 917, 925, 927, 1040, 1056, 1072, 1089, 1099, 1112, 1120, 1130, 1132, 1138, 1141, 1142, 1146, 1155, 1167], "ζ = 1/4*": [129, 147, 210, 269, 307, 340, 371, 393, 404, 408, 421, 463, 468, 482, 508, 516, 523, 544, 566, 569, 587, 589, 601, 610, 616, 616, 628, 629, 637, 645, 648, 664, 668, 679, 695, 704, 728, 731, 740, 745, 756, 759, 772, 773, 777, 780, 790, 798, 805, 811, 816, 828, 831, 841, 854, 855, 862, 865, 885, 890, 900, 905, 906, 916, 926, 937, 1040, 1058, 1072, 1091, 1103, 1113, 1119, 1128, 1131, 1137, 1140, 1141, 1149, 1158, 1167], "ζ = 1/2": [223, 231, 266, 267, 317, 340, 372, 380, 393, 394, 396, 422, 443, 466, 512, 514, 544, 550, 558, 579, 586, 600, 600, 602, 616, 624, 633, 639, 639, 641, 648, 649, 660, 675, 700, 712, 732, 735, 738, 746, 751, 762, 766, 771, 775, 783, 789, 791, 792, 814, 817, 829, 839, 839, 850, 854, 856, 867, 886, 894, 895, 899, 910, 921, 926, 947, 1041, 1060, 1074, 1094, 1107, 1114, 1120, 1123, 1131, 1137, 1138, 1141, 1151, 1162, 1167]}, "(0, ζ, 0)": {"ζ = 0": [0, 0, 0, 276, 307, 336, 369, 400, 424, 426, 455, 500, 502, 505, 517, 532, 538, 539, 550, 557, 558, 563, 579, 589, 603, 607, 615, 621, 629, 646, 647, 665, 679, 703, 708, 723, 728, 730, 737, 753, 757, 762, 762, 775, 779, 785, 798, 803, 807, 812, 813, 820, 832, 842, 850, 851, 868, 874, 876, 891, 898, 900, 915, 918, 925, 926, 1038, 1071, 1071, 1087, 1094, 1120, 1127, 1130, 1136, 1138, 1141, 1146, 1154, 1155, 1167], "ζ = 1/4*": [128, 139, 207, 285, 325, 338, 353, 385, 402, 411, 448, 488, 501, 507, 513, 532, 535, 542, 556, 564, 570, 579, 594, 602, 606, 611, 614, 626, 627, 636, 657, 663, 672, 677, 688, 709, 725, 733, 736, 746, 758, 762, 767, 774, 782, 788, 794, 800, 808, 809, 812, 826, 834, 839, 845, 858, 865, 866, 875, 878, 892, 894, 912, 921, 931, 939, 1033, 1054, 1076, 1091, 1113, 1120, 1125, 1132, 1137, 1138, 1140, 1145, 1148, 1162, 1169], "ζ = 1/2": [229, 245, 247, 283, 296, 340, 344, 345, 411, 432, 450, 474, 499, 503, 524, 526, 545, 547, 556, 564, 582, 590, 594, 601, 612, 614, 619, 624, 631, 634, 642, 658, 659, 670, 695, 705, 711, 728, 737, 747, 755, 766, 767, 768, 773, 779, 790, 798, 807, 808, 816, 820, 836, 840, 844, 853, 859, 872, 876, 879, 886, 892, 908, 919, 940, 946, 1025, 1046, 1080, 1095, 1120, 1125, 1128, 1130, 1134, 1138, 1145, 1146, 1149, 1154, 1176]}, "(0, 0, ζ)": {"ζ = 0": [0, 0, 0, 276, 306, 336, 369, 401, 425, 426, 455, 498, 500, 505, 517, 531, 538, 540, 550, 556, 558, 563, 579, 589, 603, 607, 615, 621, 630, 645, 648, 665, 679, 703, 708, 723, 728, 731, 735, 753, 757, 762, 762, 775, 779, 785, 798, 803, 808, 812, 813, 820, 832, 842, 850, 851, 868, 875, 876, 889, 898, 900, 915, 917, 925, 927, 1041, 1056, 1073, 1089, 1112, 1112, 1121, 1130, 1132, 1138, 1142, 1142, 1147, 1155, 1167], "ζ = 1/4*": [102, 105, 146, 258, 273, 347, 389, 393, 406, 414, 434, 484, 497, 498, 514, 515, 531, 544, 556, 558, 574, 585, 586, 599, 606, 607, 613, 618, 634, 638, 647, 663, 681, 683, 705, 718, 732, 735, 742, 754, 754, 764, 771, 776, 782, 790, 800, 801, 809, 815, 816, 823, 829, 843, 850, 851, 869, 871, 874, 882, 892, 896, 914, 915, 928, 932, 1043, 1057, 1074, 1089, 1111, 1111, 1121, 1130, 1133, 1137, 1140, 1142, 1147, 1155, 1169], "ζ = 1/2": [177, 183, 210, 218, 262, 311, 375, 388, 397, 416, 447, 459, 475, 492, 512, 520, 527, 554, 555, 559, 574, 592, 600, 605, 606, 613, 620, 630, 638, 642, 647, 649, 652, 672, 707, 724, 730, 735, 747, 748, 757, 768, 773, 783, 783, 790, 799, 801, 813, 819, 823, 827, 832, 843, 846, 856, 861, 868, 873, 877, 885, 891, 915, 915, 929, 936, 1044, 1058, 1075, 1089, 1109, 1110, 1121, 1129, 1134, 1136, 1139, 1142, 1147, 1154, 1170]}}, "density_of_states": {"bin_width_cm-1": 100, "percent_of_modes": [0, 1, 4, 6, 6, 11, 15, 16, 17, 5, 5, 14]}, "mean_frequency_cm-1": 740, "mean_frequency_by_element_cm-1": {"B": 752, "O": 646}, "debye_temperature_of_the_mean_frequency_K": 1420, "widest_gap_cm-1": 72, "branch_groups": [{"branches": 66, "range_cm-1": [0, 949], "kinetic_energy_percent": {"B": 89, "O": 11}}, {"branches": 15, "range_cm-1": [1021, 1176], "kinetic_energy_percent": {"B": 87, "O": 13}}], "zero_point_energy_meV_per_atom": 137.6, "vibrational_free_energy_meV_per_atom": {"50 K": 138, "100 K": 138, "200 K": 136, "298 K": 133, "600 K": 100, "1000 K": 11}, "vibrational_entropy_J_per_K_mol_atoms": {"50 K": 0.0, "100 K": 0.3, "200 K": 2.1, "298 K": 5.2, "600 K": 15.7, "1000 K": 26.4}, "isochoric_heat_capacity_J_per_K_mol_atoms": {"50 K": 0.1, "100 K": 1.0, "200 K": 5.3, "298 K": 10.3, "600 K": 19.1, "1000 K": 22.5}, "isochoric_specific_heat_at_298_K_J_per_g_K": 0.904, "mean_on_site_force_constant_N_per_m": {"B": 397, "O": 475}, "rms_displacement_along_one_axis_at_298_K_Å": {"B": 0.056, "O": 0.055}, "rms_displacement_along_one_axis_at_0_K_Å": {"B": 0.049, "O": 0.046}, "rms_displacement_by_axis_at_298_K_Å": {"B": {"a": 0.056, "b": 0.056, "c": 0.056}, "O": {"a": 0.062, "b": 0.047, "c": 0.055}}}, "ground_state": {"method": "r²SCAN", "program": "dft", "energy_above_hull_meV_per_atom": 20, "magnetic_order": "none"}, "notes_on_the_results": {"notes": ["The zone's boundary is listed only where a wave doubles the cell. The softest mode there has 82% of its kinetic energy on B and 18% on O, and moves the atoms mostly along b."]}, "run_times": {"this_property": ["r²SCAN single point, 395 runs: from 5 s (27 atoms, 144 k-points) to 33 s (54 atoms, 72 k-points) on 16 vCPUs, summing to 1.9 h.", "r²SCAN DFPT permittivity and Born charges with their ground state (27 atoms, 72 k-points, further k-points of its own for the field's response): 20 s on 16 vCPUs (Intel Xeon).", "phonopy, phonon spectrum and thermal properties from given force constants (27 atoms): 11 s on 4 vCPUs (AMD EPYC).", "phonopy, phonon density of states from given force constants (27 atoms): 5 s on 4 vCPUs (AMD EPYC).", "phonopy, phonon dispersion from given force constants (27 atoms): 2 s on 4 vCPUs (AMD EPYC).", "Together these used 31 vCPU-hours."]}}